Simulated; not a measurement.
{"material": "amorphous H₅₀B₂₀N₁₈C₁₂ at 2.376 g/cm³", "nominal_atomic_percent": {"B": 20.0, "C": 12.0, "H": 50.0, "N": 18.0}, "how_its_cells_were_made": "Learned potentials (NEPs) cooled 6 melts of about 155 atoms (starting temperature 4000 K) at 35 to 560 K/ps, at the stated density. Of several coolings of each, the amorphous one of lowest energy was annealed by the learned potential PET-MAD. The amorphous ones were 6 from NEP89. VASP, in r²SCAN+rVV10 without spin, then relaxed each glass's atoms at 0 K. Springs hindered gas molecules from forming while it was hot. The density is an input. So fast a quench leaves far more dangling bonds than a real film has, and the composition may really crystallise or unmix.", "remarks": ["Some of these results are doubtful; see the notes after them."], "cell": "Number 6 of 6. One cell's values scatter about the glass's.", "atoms_in_the_cell": {"B": 31, "C": 19, "H": 79, "N": 28}, "structure": {"method": "A learned potential's quench, last relaxed in r²SCAN+rVV10 by our DFT code.", "cubic_cell_side_angstrom": 8.977, "positions_angstrom": {"B": [[3.21, 1.38, 2.35], [1.21, 8.53, 2.92], [1.06, 5.87, 2.49], [7.97, 0.06, 6.21], [7.56, 5.53, 5.82], [4.04, 3.49, 1.64], [2.47, 2.31, 0.24], [4.32, 3.76, 6.42], [0.74, 1.21, 7.55], [3.29, 7.39, 7.93], [5.69, 4.84, 2.53], [2.77, 0.07, 7.4], [6.69, 0.83, 8.64], [6.18, 1.4, 5.52], [1.49, 1.69, 4.27], [6.65, 3.69, 5.67], [1.64, 0.06, 0.63], [8.53, 7.39, 4.15], [5.43, 0.23, 1.71], [4.26, 7.95, 3.6], [8.51, 8.13, 8.44], [1.79, 3.42, 2.44], [3.96, 2.03, 6.13], [6.35, 2.62, 1.58], [8.65, 2.26, 5.5], [0.92, 4.26, 4.4], [7.67, 1.12, 1.83], [4.15, 8.41, 6.54], [8.27, 4.15, 2.71], [3.32, 5.34, 3.36], [8.45, 5.79, 0.67]], "C": [[1.47, 2.45, 8.07], [4.25, 4.55, 7.71], [8.9, 5.27, 6.51], [2.26, 5.9, 6.01], [1.69, 6.06, 1.07], [7.25, 4.95, 0.13], [4.42, 6.81, 8.93], [6.58, 5.97, 6.93], [0.98, 5.34, 5.52], [1.92, 3.42, 7.08], [6.73, 0.05, 5.26], [5.24, 4.21, 5.27], [0.46, 0.85, 3.42], [3.77, 8.07, 5.08], [0.27, 3.08, 2.16], [8.96, 8.02, 5.54], [6.84, 4.86, 7.8], [6.87, 3.55, 7.21], [6.76, 3.77, 2.59]], "H": [[7.12, 5.68, 3.86], [1.69, 7.02, 3.99], [5.18, 8.03, 6.96], [0.56, 2.94, 8.46], [3.66, 4.1, 8.47], [8.07, 2.41, 0.06], [1.25, 1.55, 1.7], [4.1, 2.16, 2.02], [3.85, 5.5, 7.48], [7.52, 4.43, 5.21], [1.44, 7.3, 7.1], [7.46, 3.98, 0.53], [0.07, 7.17, 6.16], [0.09, 7.41, 7.75], [2.32, 8.67, 3.1], [5.57, 6.15, 6.62], [2.72, 5.79, 0.94], [7.11, 7.38, 0.84], [4.85, 2.68, 6.83], [2.69, 8.17, 5.02], [3.07, 5.23, 6.05], [1.57, 5.96, 7.99], [7.33, 2.47, 4.04], [1.68, 7.08, 0.75], [6.64, 6.96, 4.65], [7.8, 3.06, 7.44], [4.84, 2.41, 0.1], [3.58, 5.24, 4.48], [4.39, 0.72, 4.61], [4.52, 7.44, 0.81], [0.17, 3.2, 1.08], [5.42, 6.72, 8.52], [3.58, 8.96, 0.22], [5.19, 4.82, 8.13], [2.16, 4.34, 7.57], [7.0, 8.88, 4.23], [4.75, 2.3, 4.13], [5.22, 8.55, 8.73], [3.53, 8.49, 1.87], [2.05, 1.03, 5.1], [0.63, 6.13, 4.92], [8.03, 6.18, 2.61], [3.22, 2.85, 3.81], [6.35, 3.34, 3.48], [0.98, 8.44, 5.45], [7.88, 7.96, 3.28], [6.0, 8.19, 1.84], [0.03, 5.98, 7.29], [4.01, 7.0, 5.16], [4.22, 5.86, 0.42], [8.58, 4.43, 3.92], [8.91, 0.92, 0.42], [3.09, 7.0, 2.09], [5.45, 7.8, 3.66], [6.16, 2.93, 7.71], [8.5, 7.7, 1.49], [6.08, 1.5, 6.72], [4.88, 3.86, 4.32], [4.99, 6.63, 2.35], [6.61, 6.82, 2.54], [6.52, 5.51, 0.75], [5.22, 5.28, 5.12], [1.74, 0.14, 6.8], [8.64, 0.58, 4.1], [6.06, 8.23, 5.53], [6.55, 8.19, 7.55], [2.49, 4.38, 0.69], [8.87, 4.34, 7.06], [4.48, 1.03, 7.84], [0.86, 4.41, 0.16], [6.15, 1.29, 3.34], [1.15, 8.33, 1.59], [7.03, 6.84, 7.36], [3.51, 2.04, 8.73], [7.81, 8.96, 1.72], [2.54, 6.62, 5.31], [2.55, 3.32, 5.23], [5.52, 3.9, 0.26], [1.11, 3.59, 6.45]], "N": [[2.14, 6.59, 7.3], [0.44, 0.31, 8.77], [7.33, 8.8, 7.74], [8.78, 1.31, 6.52], [4.31, 4.46, 2.59], [2.53, 2.3, 3.33], [4.74, 1.65, 4.9], [2.96, 3.12, 6.12], [1.81, 4.72, 3.22], [4.09, 0.12, 2.44], [0.88, 7.12, 3.38], [6.22, 1.32, 2.34], [5.9, 6.18, 2.24], [2.66, 3.51, 1.14], [5.43, 0.46, 0.18], [8.59, 5.5, 2.14], [8.11, 7.28, 0.65], [2.75, 8.55, 8.79], [0.73, 2.88, 4.81], [2.15, 1.26, 1.27], [3.49, 6.78, 2.98], [7.44, 6.33, 4.56], [7.32, 1.89, 0.47], [0.8, 5.42, 0.12], [7.23, 2.43, 5.05], [8.83, 1.71, 2.41], [5.18, 3.1, 0.76], [3.9, 0.88, 7.01]]}}, "density": {"method": "It's an input.", "g_per_cm3": 2.38}, "pressure": {"method": "The static pressure at that density, in r²SCAN+rVV10 by our DFT code.", "known_error": "It was within 1.5 GPa of VASP's in 19 films. It depends on the quench, and isn't a prediction of a deposited film's stress.", "caution": "Some of these results are doubtful; see the notes after them.", "gpa": 40.3, "notes_on_the_results": {"caution": ["At this density the quenched network is strongly compressed, so the values below aren't those of a film that is free of stress."]}}, "thermal_conductivity": {"method": "Calculated by the harmonic theory of Allen and Feldman, in r²SCAN+rVV10 without spin, by our plane-wave PAW DFT code. That relaxed the cell's atoms again at its volume, to 0.003 eV/Å, and found its force constants by perturbation theory, at 500 eV and the k-point (¼, ¼, ¼). They were interpolated to 4×4×4 wavevectors, with the long-ranged forces of the Born charges. A mode's diffusivity sums its couplings to the others by the heat flux, and we gave that sum's delta function a Gaussian's standard deviation of 2.3 meV, which is four spacings of the lower half of the modes. The modes have Bose–Einstein statistics, and the structure is frozen at every temperature. Anharmonicity, the long free paths of sound waves, any electrons' heat and a film's interfaces are left out.", "known_error": "It failed its check, and can read far too low. For 17 films of silicon nitride, silicon and carbon at room temperature, it gave a median 0.7 of the measured value, and 0.4 to 1.0 for eight in ten. It told them apart no better than one constant does. Hydrogenated silicon came out at a third of the measured value, and a bulk diamond-like carbon at under a tenth. Three carbon films read 0.8 to 1.5 at room temperature, and 0.4 to 0.9 at 100 K.", "cautions": ["Some of these results are doubtful; see the notes after them."], "at_300_k_w_per_m_k": 1.46, "along_x_y_and_z_at_300_k_w_per_m_k": [1.53, 1.54, 1.31], "by_temperature_w_per_m_k": {"100 K": 0.426, "150 K": 0.742, "200 K": 1.02, "250 K": 1.26, "300 K": 1.46, "400 K": 1.78, "500 K": 2.0, "600 K": 2.16}, "notes_on_the_results": {"cautions": ["In this cell, halving or doubling the Gaussian changes the value at 100 K by 27%."]}}, "dielectric_response": {"method": "Perturbation theory in r²SCAN+rVV10 by our DFT code, on a shifted 2×2×2 mesh, with the ions' part from the harmonic modes at Γ. One soft mode can dominate that part in a cell.", "known_error": "These weren't checked against measurements, and defect levels in a quenched cell's gap can inflate them. In 16 cells the electronic constant was a median 7% above that of a method in VASP, and the static one 11%.", "electronic_dielectric_constant": 4.65, "static_dielectric_constant": 6.78, "mean_born_charges_e": {"B": 1.54, "C": -0.52, "H": 0.12, "N": -1.69}}, "notes_on_the_results": {"remarks": ["The cells together hold free molecules, which a real film might lose: 1 C2H6."]}, "run_times": ["r²SCAN+rVV10 relaxation, perturbation theory with a field and Allen–Feldman sums in our DFT code (157 atoms): 627 s on 16 vCPUs (AMD EPYC)."]}